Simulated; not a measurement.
{"formula": "PbBiOsO6", "space_group": "P-31c", "property": "a calculation that gave no result", "of": {"calculation": "magnetocrystalline anisotropy", "settings": {"functional": "r2SCAN", "self-consistent": false}}, "method": {"name": "magnetocrystalline anisotropy, for the crystal as relaxed in r²SCAN", "program": "dft"}, "notes": ["The remaining notes are on the crystal's structure and ground state.", "Without a U, r²SCAN can turn an insulating oxide or halide with moments into a metal.", "The magnetic orders were compared without spin–orbit coupling, which is strong on Os, and can change which is lowest.", "r²SCAN can give a metal moments that are too large, or that the real one lacks, and can choose the wrong order."], "structure": {"cell": {"a": 5.637, "c": 9.791}, "sites": [["Pb", "2b", 0, 0, 0], ["Bi", "2c", "1/3", "2/3", 0.25], ["Os", "2d", "2/3", "1/3", 0.25], ["O", "12i", 0.0485, 0.3947, 0.6405]], "relaxed_in": "r²SCAN", "starting_structure": "a calculated one from the Alexandria database"}, "ground_state": {"method": "r²SCAN", "program": "dft", "energy_above_hull_meV_per_atom": 39, "magnetic_order": "ferromagnetic"}, "notes_on_the_results": {"notes": ["The anisotropy is not settled, since the spins' response to spin–orbit coupling could not be solved."]}, "run_times": {"this_calculation": ["r²SCAN single point with force-theorem magnetic anisotropy, stopped by an error (18 atoms, 180 k-points, spin-polarised): 1.9 min on 16 vCPUs (Intel Xeon)."]}}